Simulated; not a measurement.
{"formula": "Li2Cd(CO3)2", "space_group": "R-3", "property": "Bader charges", "method": {"name": "r²SCAN+rVV10, with Bader's analysis of the density", "program": "our DFT code", "known_error": "In our tests on over 100 crystals, our DFT code's and VASP's mean charges of an element differed by 0.01 e in the median, and by about 0.3 e at most, in perchlorates, where our DFT code's match a calculation with all the electrons."}, "notes": ["A Bader charge is not an oxidation state: in a salt it's usually smaller, and in an alloy it also counts how the atoms share the space.", "Our own script averages the atoms' charges, and gives any maximum of the density on a bond between two like atoms of a non-metal or metalloid to those atoms.", "The remaining notes are on the crystal's structure and ground state.", "The gap in r²SCAN+rVV10 is typically 20 to 30% too narrow, by our tests."], "structure": {"cell": {"a": 4.791, "c": 16.693}, "sites": [["Li", "6c", 0, 0, 0.2009], ["Cd", "3a", 0, 0, 0], ["C", "6c", 0, 0, 0.4181], ["O", "18f", 0.0024, 0.2699, 0.4189]], "relaxed_in": "r²SCAN+rVV10", "starting_structure": "a calculated one, made by putting other elements into a structure from the Materials Project or the Crystallography Open Database and relaxing it with the learned potential PET-OMat"}, "values": {"mean_charges_e": {"Li": 0.91, "Cd": 1.42, "C": 2.36, "O": -1.33}, "mean_basin_volumes_Å3": {"Li": 3.3, "Cd": 13.9, "C": 2.9, "O": 14.1}}, "ground_state": {"method": "r²SCAN+rVV10", "program": "our DFT code", "energy_above_hull_meV_per_atom": 30, "magnetic_order": "none"}, "run_times": {"this_property": ["Our DFT code, r²SCAN+rVV10 single point with Bader charges (11 atoms, 432 k-points): 24 s on 4 vCPUs (Intel Xeon)."]}}